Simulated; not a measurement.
{"formula": "Cs5P2Br2", "space_group": "Cmce", "property": "relaxed structure and formation energy", "method": {"name": "r²SCAN+rVV10", "program": "dft", "known_error": "On compounds with a large volume per atom in our tests, it missed measured formation enthalpies by 0.06 eV per atom and volumes by 1.7% on average. Its competing phases and elements may have used any of our builds. Put on one zero, their energies agreed within 0.13 meV per atom in nine of ten, but about one magnetic run in fifty ended in another state."}, "notes": ["A learned potential took the relaxation's first steps, and DFT finished it. No distortion of lower symmetry was looked for, except any that an order of spins or orbitals brings, so the crystal may be unstable against one.", "The hull is built from a list of measured and predicted phases of these elements, in the same method. Most of those were relaxed by a learned potential and then loosely by DFT, which in a few left the potential's cell as it was.", "A label such as Cs1 counts that element's sites, in the structure's order.", "The formation energy is relative to bcc Cs, black P (measured enthalpies usually start from red P or else from white P, which lies higher) and solid Br₂.", "Our list of phases has no other structure of this formula, so none was compared.", "r²SCAN+rVV10 can choose the wrong magnetic order, or give one to a crystal that really has none."], "caution": "Some of these results are doubtful; see the notes after them.", "structure": {"cell": {"a": 17.412, "b": 9.129, "c": 9.146}, "sites": [["Cs", "4a", 0, 0, 0], ["Cs", "16g", 0.1326, 0.1938, 0.3075], ["P", "8f", 0, 0.0837, 0.5835], ["Br", "8d", 0.2131, 0, 0]], "relaxed_in": "r²SCAN+rVV10", "before_relaxation": {"source": "a calculated one from the Alexandria database", "space_group": "Cmce", "cell": {"a": 18.78, "b": 9.224, "c": 9.252}, "sites": [["Cs", "4a", 0, 0, 0], ["Cs", "16g", 0.1349, 0.1746, 0.3264], ["P", "8f", 0, 0.0838, 0.5833], ["Br", "8d", 0.2037, 0, 0]]}}, "values": {"formation_energy_eV_per_atom": -1.186, "energy_above_hull_meV_per_atom": 20, "cohesive_energy_eV_per_atom": 2.74, "band_gap_eV": 0.08, "gap_is_direct": false, "least_direct_gap_eV": 0.21, "density_g_per_cm3": 4.05, "volume_Å3_per_atom": 40.38, "magnetic_order": "ferromagnetic", "kind_of_order_is_decided_in_this_method": false, "net_moment_μB_per_formula_unit": 1.0, "dimensions_of_bonding": 3, "is_polar": false, "nearest_neighbours_Å": {"P–P": 2.16, "Cs–P": 3.57, "Cs–Br": 3.59}, "neighbours": {"Cs1": "2 Br at 3.71 Å and 4 P (2 at 3.88 and 2 at 3.89 Å) [CsBr₂P₄ octahedron]", "Cs2": "3 P (2 at 3.57 and 1 at 3.70 Å) and 3 Br (1 at 3.59, 1 at 3.61 and 1 at 3.67 Å)", "P": "1 P at 2.16 Å and 8 Cs at 3.57 to 3.89 Å", "Br": "7 Cs at 3.59 to 3.71 Å"}, "lowest_mixture_of_other_formulas": [{"formula": "Cs3P2", "space_group": "C2/c", "share_of_atoms": 0.556, "formation_energy_eV_per_atom": -0.523, "structure_is_by_analogy": true}, {"formula": "CsBr", "space_group": "Pm-3m", "share_of_atoms": 0.444, "formation_energy_eV_per_atom": -2.06, "structure_is_from": "the Materials Project"}], "energy_above_that_mixture_meV_per_atom": 20}, "notes_on_the_results": {"notes": ["The magnetic order is undecided, since a rougher run with opposed spins, which are slight within the atomic spheres, ended near or below parallel spins and wasn't followed up.", "The band gap is indirect, from the zone-boundary point k = (0.5, 0.5, 0.5) to the zone-boundary point k = (1, 0, 0). Both edges of the gap belong to the minority spin. The least direct gap within one spin lies at the zone-boundary point k = (0.5, 0.5, 0.5). Here k is in the reciprocal axes of the conventional cell.", "In r²SCAN+rVV10, a gap as narrow as this crystal's is often half the real one, or less."]}, "run_times": {"relaxation_and_ground_state": ["The learned potential PET-MAD, first guess at the structure, which DFT may not use (18 atoms): 15 s on 4 vCPUs (Intel Xeon).", "r²SCAN+rVV10 single point, 8 runs: from 9 s (18 atoms, 48 k-points, light settings) to 55 s (18 atoms, 48 k-points, spin-polarised, light settings) on 16 vCPUs, summing to 3.1 min.", "r²SCAN+rVV10 relaxation, 4 runs (18 atoms): from 24 s (72 k-points, 7 steps) to 76 s (48 k-points, spin-polarised, 7 steps) on 16 vCPUs (Intel Xeon), summing to 3.4 min.", "r²SCAN+rVV10 single point with band energies, 2 runs (18 atoms, 144 k-points, spin-polarised): 34 s (bands at 76 k-points) and 63 s (bands at 23 k-points) on 16 vCPUs.", "Together these used 2.2 vCPU-hours."]}}